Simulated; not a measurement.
{"defect": "a dangling bond on Si, backed by three N", "passivant": "F", "place": "5.1 Å into the amorphous Si₃N₄ from interface 2, the N face, (000-1), of GaN under Si₃N₄", "stack": "Si₃N₄ on the polar faces of GaN", "series": ["one dangling bond's passivants (at H166, a dangling bond on Si, backed by three N) in a stack of Si₃N₄ on the polar faces of GaN, by the passivant", "F on the dangling bonds in a stack of Si₃N₄ on the polar faces of GaN", "F, at the dangling bond that H166 leaves in a stack of Si₃N₄ on the polar faces of Al₀.₂₅Ga₀.₇₅N, and in stacks of the same bonding, by the channel's share of Al"], "model": "The clean cell has 292 atoms and is 11.5 × 11.5 Å in the plane. It repeats 12 Å of GaN and 11 Å of amorphous Si₃N₄, with no vacuum. In the plane the GaN has r²SCAN's lattice constant (a = 3.184 Å). The film is one small network of about 3.0 g/cm³, which stands in for the glass. 10% of its atoms are H, which its band edges and permittivity leave out. Interface 1 has 13 Ga–N bonds to the film. Interface 2 has seven N–Si bonds to the film, with three threefold N atoms left unbonded to it. Both faces' bonding was chosen by counting electrons, to fill every bond and to offset the crystal's polarisation. In r²SCAN the highest filled level, which lies mostly on N in the film, is 0.4 eV over the channel's valence edge. The cell has one twofold N atom, five fourfold N atoms and one fivefold Si atom. The cell is one of 48 networks that were annealed by switching bonds under a model of springs, with 21 H atoms on chosen sorts of site. The learned potential PET-MAD relaxed the lowest, and r²SCAN chose among eight for a low energy, a clean gap, a small field in the channel and a usual density. The cell was aged until 47 anneals and pushes with PET-MAD proposed nothing that r²SCAN put 0.01 eV lower. r²SCAN then relaxed its atoms and its period. A real interface has many local structures, and this is only one.", "method": "Plane-wave PAW DFT in our DFT code, with waves that fade out about a cutoff of 510 eV and end at 561, the one k-point (¼, ¼, ¼) and 0.01 eV of Gaussian smearing. The meta-GGA r²SCAN and the screened hybrid HSE06 each relaxed all the atoms, at a fixed lattice. The learned potential PET-MAD, which knows no charge, relaxed 12 starts of the bare defect and 40 with the passivant, and proposed their forms. Rough neutral single points, and then the relaxed states' orbitals, suggested which charges could be stable with the Fermi level between about 0.2 and 4.8 eV on HSE06's scale below. No charge past ±4 was tried, nor past ±2 in a cell that differs from the clean one only by an O atom or an added H. r²SCAN relaxed the likeliest forms, and any that were built by rule, with the charge +1, 0 or −1 when bare and 0 with the passivant. In each charge that the passivated one held, it also relaxed any new form among the lowest two that another learned potential found from those forms and 32 or more distortions. For the passivated defect that search had two rounds, whose starts and forms are counted together, repeats included. The second had more and other distortions, and handed up to twice as many forms to r²SCAN. HSE06 relaxed the lowest of them, and further starts. Each charge's lowest state was then solved again with a free spin and a search for lower electronic states. A charge counts only if it stays at the defect, and its periodic images are removed by this study's own solution of Komsa and Pasquarello's model for layered dielectrics. The single points are only of the charges that HSE06 holds. So small a cell can't show a shallow level. A layer's band edges are calculated apart, in the same functional on a k-mesh, and lined up by the potential at its inner atoms. They are the bulk material's, and lack a thin layer's confinement, though a monolayer's are those of the lone sheet. A crystal's have r²SCAN's shift from spin–orbit coupling, which nothing else has, and a glass's lie in the tails of its bands. No energy has vibrations or temperature.", "known_errors": "Against 10 measured activation energies of H₂'s reaction with dangling bonds and of the H's loss, with zero-point terms, HSE06 was 0.35 eV off on average (16% of their size). That missed our marks, but beat predicting no change between like cases. The others' mean misses were: HISS 0.36 eV (17%), r²SCAN 0.39 eV (18%). At the Si and Ge of a channel, its barriers counted from H₂ in the gas were on average 0.33 eV too low (21%), and its energies to free an H atom 0.48 eV too high (18%). Some of the measured barriers count from H₂ dissolved in the oxide, which could move that first error by 0.1 eV (6%) either way. Those are all in Si, SiGe, SiC or SiO₂, and no other material's, passivant's or step's energy was checked. r²SCAN's anharmonic X–H stretches were on average 2.6% from 12 measured ones, some of them on free surfaces. That failed our check, as it did no better between like cases than predicting no change. Against 10 measured levels of dangling bonds at Si and SiC under SiO₂, HSE06 was 0.58 eV off on average (28% of the gap). That failed our check, as it did no better between like cases than predicting no change. On Si its +1/0 levels were on average 0.31 eV too low (28%), and its 0/−1 levels 0.13 eV too high (12%). On SiC those of a C adatom over a second-layer C, which may not be the measured centre, were 2.01 eV too high (62%). On the hollow site, which was tried afterwards, its +1/0 level was 0.43 eV too low (13%), and its 0/−1 level 0.92 eV too high (28%). Against 46 measured levels of main-group defects in bulk crystals, placed in the middle of such stacks' channels, HSE06 gave a value for 43, and was 0.13 eV off on average (7% of the gap). That missed our marks, but beat predicting no change between like cases. Against 24 measured levels of transition metals placed likewise, HSE06 was 0.18 eV off on average (13% of the gap). That passed our check. Against 9 measured levels in insulators, which are less surely assigned, HSE06 gave a value for 7, and was 0.54 eV off on average (8% of the insulator's calculated gap), mostly too low. That missed our marks, but beat predicting no change between like cases. Against 36 measured valence offsets at insulators, HSE06 was 0.73 eV off on average (36% of their size), mostly too low. That missed our marks, but beat predicting no change between like cases. HSE06's isotropic hyperfine couplings were a median of 22% from 9 measured ones. That missed our marks, but beat predicting no change between like cases. This stack's HSE06 barrier for holes from amorphous Si₃N₄ into GaN, at its (0001) face, is 0.10 eV (23%) over the median of 4 laboratories' measurements, which span 1.6 eV. This stack's HSE06 barrier for holes from GaN into amorphous Si₃N₄, at its (000-1) face, is 0.51 eV (11% of the latter layer's calculated gap) under the median of 2 laboratories' measurements. At the nitride's K centre (a dangling bond on Si with three N behind it), HSE06 had the neutral's spin on that Si, as measured, at 6 of 6 sites, and the measured negative U at 2 of 6 sites (with no value at 1). The mean of its two levels was 1.22 eV too low (27% of the gap). This is no independent check. A 4×4 k-mesh moved r²SCAN's formation energies of seven defects by up to 0.03 eV (about 1%) in a stack on Si that is 12 Å wide, and a Si vacancy's by 0.18 eV (about 5%) in one of 11 Å. The search for forms had one round unless the method says two, and it can miss a lower one, above all in a glass. After one round, a harder search put some charge over 0.1 eV lower in r²SCAN in 18 of 70 random defects, by 0.55 eV on average (19% of those formation energies) and up to 1.3. After two, a third round did so in 8 of 50 others, by 0.47 eV on average (23% of those formation energies) and up to 1.0. A state with fewer than two unpaired electrons had our DFT code's light search for lower electronic states, and its standard one lowered none of 180 such states. In 139 defects, VASP's r²SCAN levels on the same structures differed by 0.02 eV on average (0.8% of the first layer's HSE06 gap). In 73 cases drawn at random, a wider search from another seed found a passivated form over 0.1 eV lower in r²SCAN for 21, by up to 3.44 eV (74% of its binding energy). In 69 cases, VASP's r²SCAN binding energy on the same structures differed by 0.03 eV on average (0.5%).", "notes": ["The stack was built round an H atom at this site, so a larger passivant may have less room than one that was there as the insulator grew.", "In each charge the search preferred forms in which the passivant stays as a cap on that atom. One with other bonds can be lower.", "The lone interstitial: In HSE06's charge −1 it brings the new bonds Si190–N245, Si206–N269 and Si206–F293. Charge +1 is lower in part of the gap, with holes in a new bond between two of the stack's anions beside the F.", "In HSE06 the valence band of amorphous Si₃N₄ reaches into the gap of GaN, to 0.43 eV, so a level or a Fermi level under that lies in that band.", "Bare: The defect may have further levels in its own layer's wider gap, since a charge whose orbital lies in the bands of GaN can't be kept on it here.", "Bare: A level within about 1 eV of an edge of amorphous Si₃N₄ may be that of a carrier which the glass traps by itself, beside the defect.", "With the passivant: No other charge was run, as no form had an orbital at the defect that could take one in that range. This cell can't show a shallow level.", "With the passivant: The defect may have further levels in its own layer's wider gap, since a charge whose orbital lies in the bands of GaN can't be kept on it here."], "conventions": "Edges, levels and orbitals count from each functional's own valence edge of GaN, where that layer comes nearest to the bare defect, though a lone interstitial inside that layer counts from the edge at its own place. A built-in field makes that edge vary with depth, which moves any energy that changes the charge. A binding energy is what it takes to remove the passivant, and a reaction energy is negative where passivation gives energy off. An energy at an edge or at mid-gap has the Fermi level there in GaN, and each defect in its lowest held charge. Atoms keep their numbers in the clean stack, added ones follow those, and z runs across the layers. Each near atom is at its periodic image nearest the defect, so a bond may cross the cell's edge. An IAO charge is an atom's charge in our DFT code's intrinsic atomic orbitals.", "band_edges_eV": {"HSE06": {"GaN": {"valence": 0.0, "conduction": 3.21}, "amorphous Si₃N₄": {"valence": 0.43, "conduction": 4.87}}, "HISS": {"GaN": {"valence": 0.0, "conduction": 4.06}, "amorphous Si₃N₄": {"valence": 0.35, "conduction": 5.62}}, "TASK": {"GaN": {"valence": 0.0, "conduction": 3.11}, "amorphous Si₃N₄": {"valence": 0.52, "conduction": 5.03}}, "r²SCAN": {"GaN": {"valence": 0.0, "conduction": 2.36}, "amorphous Si₃N₄": {"valence": 0.5, "conduction": 4.05}}, "G₀W₀ from HSE06, in the bulk crystal, on HSE06's scale, with no like correction to the defect's levels": {"known_error": "G₀W₀'s edges aren't shown to be better than the hybrids'. It has no vertex terms or vibrations, its gap of Si is 1.41 eV, or 26% over the 1.12 measured at room temperature, and a start from r²SCAN made seven crystals' gaps 6 to 15% narrower.", "GaN": {"valence": -0.8, "conduction": 3.11}}}, "binding_energy_eV": {"against a free F atom": {"with both in charge 0": {"HSE06": 6.49, "HISS": 6.68, "r²SCAN": 6.69}, "at the valence edge": {"HSE06": 4.89, "HISS": 4.75, "r²SCAN": 5.71}, "at mid-gap": {"HSE06": 6.49, "HISS": 6.68, "r²SCAN": 6.69}, "at the conduction edge": {"HSE06": 6.19, "HISS": 6.1, "r²SCAN": 6.69}}, "against interstitial F, as found at one place 4.7 Å into the amorphous Si₃N₄": {"at the valence edge, with that as the fluoride ion": {"HSE06": 3.9, "r²SCAN": 3.71}, "at mid-gap, with that as the fluoride ion": {"HSE06": 3.89, "r²SCAN": 3.5}, "at the conduction edge, with that as the fluoride ion": {"HSE06": 1.99, "r²SCAN": 2.32}, "at the valence edge, with that in its lowest charge, which in HSE06 is +1": {"HSE06": -0.67, "r²SCAN": 0.66}, "at mid-gap, with that in its lowest charge, which in HSE06 is +1": {"HSE06": 2.53, "r²SCAN": 2.81}}}, "reaction_energy_at_mid-gap_eV": {"exchanging atoms with F₂ molecules": {"HSE06": -5.71, "HISS": -6.03, "r²SCAN": -5.83}, "from HF, giving off 1/2 H₂": {"HSE06": -2.8, "HISS": -2.99, "r²SCAN": -3.01}}, "effect on the gap of GaN": {"bare, it has a deep level in the gap; with the passivant, it is neutral across the gap": ["HSE06", "HISS", "r²SCAN"]}, "lowest_held_charges_as_the_Fermi_level_rises_through_that_gap": {"bare": {"HSE06": ["+1", "0", "−1"], "HISS": ["+1", "0", "−1"], "TASK": ["+1", "0", "−1"], "r²SCAN": ["+1", "0"]}, "passivated": {"HSE06": ["0"], "HISS": ["0"], "r²SCAN": ["0"]}}, "charge_transition_levels_eV": {"bare": {"+1/0": {"HSE06": 1.59, "HISS": 1.92, "TASK": 1.19, "r²SCAN": 0.97}, "0/−1": {"HSE06": 2.92, "HISS": 3.48, "TASK": 2.77, "r²SCAN": 2.4}}, "passivated": "No deep level was found."}, "agreement_of_the_functionals": {"spread_of_the_binding_energy_at_mid-gap": "0.20 eV, or 3% of HSE06's binding energy", "all_give_the_reaction_with_the_elements_one_sign": true, "all_give_one_effect_on_the_gap": true}, "bare_at_mid-gap_in_HSE06": [{"charge": "0", "net_spin_moment_mu_B": 1, "atoms": [{"atom": "Si165", "bonds_angstrom": {"N287": 1.698, "N257": 1.716, "N252": 1.752}, "bond_angles_degrees": [97.9, 104.4, 116.0], "iao_charge": 1.09, "iao_charge_in_the_clean_stack": 1.24}], "largest_move_of_a_host_atom_angstrom": {"within 5 Å": 0.03, "beyond": 0.01}, "hirshfeld_spins": {"Si165": 0.57}, "hyperfine_couplings_MHz": [{"atom": "Si165", "isotope": "Si-29", "isotropic": -834.5, "principal_values": [-959.6, -772.5, -771.2]}, {"atom": "N252", "isotope": "N-14", "isotropic": 27.3, "principal_values": [23.8, 24.0, 34.3]}, {"atom": "N287", "isotope": "N-14", "isotropic": 18.1, "principal_values": [15.4, 15.7, 23.3]}, {"atom": "N257", "isotope": "N-14", "isotropic": 12.2, "principal_values": [8.7, 9.0, 18.8]}], "localised_orbitals": [{"eV": 0.97, "spin": "up", "filling": 1.0, "share_on_the_near_atoms": 0.83, "largest_shares": {"Si165": 0.46, "N257": 0.09, "N252": 0.08}}, {"eV": 3.73, "spin": "down", "filling": 0.0, "share_on_the_near_atoms": 0.83, "largest_shares": {"Si165": 0.48}}], "included_correction_for_periodic_images_eV": 0.0}], "passivated_in_HSE06": [{"charge": "0", "net_spin_moment_mu_B": 0, "atoms": [{"atom": "F293", "bonds_angstrom": {"Si165": 1.58}, "iao_charge": -0.52}, {"atom": "Si165", "bonds_angstrom": {"F293": 1.58, "N287": 1.671, "N257": 1.687, "N252": 1.722}, "bond_angles_degrees": [101.3, 106.7, 108.9, 109.6, 112.6, 117.6], "iao_charge": 1.61, "iao_charge_in_the_clean_stack": 1.24}], "new_bonds_angstrom": {"Si165–F293": 1.58}, "largest_move_of_a_host_atom_angstrom": {"within 5 Å": 0.08, "beyond": 0.02}, "included_correction_for_periodic_images_eV": 0.0, "near_atoms_angstrom": {"Si165": [0.59, 0.0, 0.53], "F293": [-0.59, 0.0, -0.53], "N287": [2.01, 0.46, -0.22], "N252": [0.09, 0.89, 1.92], "N257": [0.98, -1.55, 1.06], "H170": [1.62, -0.87, -1.96], "Si212": [-0.9, 2.16, 1.39], "N247": [-0.32, 2.8, -0.17], "Si189": [-0.29, -1.94, 2.13], "N273": [-1.98, -1.07, 1.87], "Si225": [2.4, 1.61, -1.42], "Si202": [-0.38, 2.61, -1.89], "Si233": [3.19, 0.55, 1.06], "N284": [-1.73, 1.69, -2.43], "N239": [-3.37, 0.73, -0.22], "Si210": [2.69, -2.09, 0.74], "N260": [2.49, 1.8, 2.0], "Si230": [1.29, 1.4, 3.15], "N236": [-2.73, -1.14, -2.24]}}], "higher_forms_with_the_passivant": {"charge 0": {"r²SCAN": [{"eV_higher": 1.08, "net_spin_moment_mu_B": 0, "new_bonds_angstrom": {"Si165–F293": 1.57, "N173–Si212": 1.88}, "broken_bonds_angstrom": {"Si212–N247": 2.76}}]}}, "run_times": ["r²SCAN relaxation in our DFT code, 21 runs (291 to 293 atoms): 60 to 1,205 s each on 16 vCPUs (AMD EPYC, Intel Xeon).", "search of the defect's forms with the learned potential PET-MAD, 5 runs (291 to 293 atoms): 397 to 980 s each on 16 vCPUs (AMD EPYC, Intel Xeon).", "r²SCAN single point with a search for lower states in our DFT code, 5 runs (291 to 292 atoms): 124 to 356 s each on 16 vCPUs (AMD EPYC, Intel Xeon).", "r²SCAN rough single points on the proposed forms in our DFT code, 10 runs (291 to 293 atoms): 51 to 349 s each on 16 vCPUs (AMD EPYC, Intel Xeon).", "HSE06 relaxation in our DFT code, 3 runs (292 to 293 atoms): 446 to 520 s each on 16 vCPUs (AMD EPYC, Intel Xeon).", "HSE06 single point with a search for lower states in our DFT code, 4 runs (292 to 293 atoms): 599 to 805 s each on 32 vCPUs (AMD EPYC).", "HSE06 relaxation in our DFT code, 3 runs (291 atoms): 19 to 28 s each on one H200.", "HSE06 single point with a search for lower states in our DFT code, 3 runs (291 atoms): 36 to 45 s each on one H200.", "HISS single point with a search for lower states in our DFT code, 3 runs (291 atoms): 51 to 82 s each on one H200.", "HISS single point with a search for lower states in our DFT code (292 atoms): 620 s on 32 vCPUs (AMD EPYC).", "TASK single point with a search for lower states in our DFT code, 4 runs (291 to 292 atoms): 132 to 305 s each on 16 vCPUs (AMD EPYC).", "relaxations with a learned potential, and not DFT, 8 runs (292 to 293 atoms): 9 to 19 s each on one shared H100.", "HSE06 relaxation in our DFT code (292 atoms): 18 s on one H100.", "HSE06 single point with a search for lower states in our DFT code (292 atoms): 39 s on one H100.", "HISS single point with a search for lower states in our DFT code (292 atoms): 66 s on one H100.", "r²SCAN relaxation in our DFT code, 9 runs (292 to 293 atoms): 12 to 20 s each on one H100.", "r²SCAN single point with a search for lower states in our DFT code, 4 runs (293 atoms): 13 to 15 s each on one H100.", "HSE06 relaxation in our DFT code (293 atoms): 1,140 s on 32 vCPUs (Intel Xeon)."]}